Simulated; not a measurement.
{"formula": "CuZn", "space_group": "Pm-3m", "property": "the thermal expansion, the Grüneisen parameter, and the volume and bulk modulus when warm", "method": {"name": "quasi-harmonic phonons, starting from the crystal as relaxed in r²SCAN", "program": "The DFT code; the learned potential PET-OMAD; the learned potential PET-MAD; the learned potential PET-OMat", "settings": {"functional": "PBEsol", "axes": false}, "run_in": "PBEsol", "in_general": "Phonons at a few wavevectors are calculated with the crystal pulled and pushed, after relaxing it in the chosen functional. Grüneisen's relation gives the expansion, at the volume of 0 K. Further anharmonicity and magnetic disorder are left out. For 50 simple crystals at 300 K, PBEsol and r²SCAN were typically 5–10% off measurement, and one time in ten a quarter off (Adachi, 2009; Corruccini and Gniewek, 1961; others). The DFT code gives the forces and stresses. Our own scripts take the compliance and the phonons by finite differences, and sum over the modes. Learned potentials, on structures that they relaxed, usually guide the choice of wavevectors and swelling.", "caveats": ["Here the full approximation takes each frequency as a straight line in the strain. In our test on seven cubic crystals, a fifth to a third of its rise over the first-order value came from that simplification."]}, "caution": "Some of these results are doubtful; see the notes after them.", "values": {"mean_linear_thermal_expansion_at_300_K_by_PBEsol_in_10⁻⁶/K": null, "mean_linear_thermal_expansion_from_300_to_1000_K_by_PBEsol_in_10⁻⁶/K": null, "mean_Grüneisen_parameter_at_300_K_by_PBEsol": null, "thermal_pressure_coefficient_at_300_K_by_PBEsol_in_MPa/K": null, "Reuss_bulk_modulus_at_300_K_by_PBEsol_in_GPa": null, "heat_capacity_at_constant_pressure_at_300_K_by_PBEsol_in_J/(K·mol_of_atoms)": null, "volume_at_300_K_with_vibrations_by_PBEsol_in_Å³_per_atom": null, "mean_linear_thermal_expansion_at_300_K_in_the_full_quasi-harmonic_approximation_by_PBEsol_in_10⁻⁶/K": null, "share_of_the_positive_part_of_the_expansion_at_300_K_that_modes_with_a_negative_Grüneisen_parameter_cancel_by_PBEsol_in_%": null}, "structure": {"cell": {"a": 2.919}, "sites": [["Cu", "1a", 0, 0, 0], ["Zn", "1b", 0.5, 0.5, 0.5]], "relaxed_in": "r²SCAN", "starting_structure": "a measured one from the Crystallography Open Database"}, "notes_on_the_results": {"notes": ["Thermal expansion, quasi-harmonic to first order, in the DFT code with PBEsol, after relaxing the crystal again in that method, to 12.30 Å³ per atom. The expansion isn't settled, since in the learned potentials PET-OMAD and PET-OMat, which relax the structure in place of DFT, the crystal has imaginary modes of 25i and 17i cm⁻¹ at rest or under a slight strain, and in DFT a shear, with a strain of up to 4%, lowers its energy by only 0.6 meV per atom with nothing relaxed. With little or no gap, the k-points can feign a fall of several meV per atom, and this tool trusts one only from 10, so whether the crystal is unstable isn't known. The numbers that follow may be far off, and aren't counted as results. The phonons are frozen waves at 4 special wavevectors, in supercells of up to 16 atoms, with the crystal pulled and pushed by up to 0.8%. As a check, a set that samples the zone more coarsely (4 special wavevectors, in supercells of up to 12 atoms) gives a mean coefficient of 19.1 × 10⁻⁶/K and a mean Grüneisen parameter of 2.38. Both sets were chosen by the learned potential PET-MAD, which gives 24.1 × 10⁻⁶/K for the mean coefficient, on a structure that the potential relaxed and DFT didn't.", "At 300 K the mean linear coefficient is 19.2 × 10⁻⁶/K. The mean coefficient is 14.2 at 100 K, 18.2 at 200 K, 19.6 at 400 K, 19.8 at 500 K and 20.0 at 700 K. By 1000 K its mean length has changed by over 1.7%, beyond which this first-order theory isn't trusted. At face value, and if the crystal stays solid, it gives 20.1 at 1000 K, 20.2 at 1300 K and an average of 19.9 from 300 to 1000 K, which isn't counted as a result. The modes and the stiffness are kept as at 0 K, so a real crystal's coefficient usually rises further when hot.", "At 300 K the coefficient is the mean Grüneisen parameter, 2.40, times the heat capacity, 3.22 J/(K cm³), over three times the bulk modulus, 133.6 GPa by Reuss's bound, all at the volume that zero-point motion gives at 0 K. The first two multiply to the thermal pressure coefficient, by which the pressure rises at fixed volume: 7.71 MPa/K. The full quasi-harmonic approximation, which lets the crystal soften as it swells, gives 22.2 × 10⁻⁶/K, which is no surer. Here the full approximation takes each frequency as a straight line in the strain. In our test on seven cubic crystals, a fifth to a third of its rise over the first-order value came from that simplification.", "The lowest third of the modes, at 79 cm⁻¹ on average and with 57% of their kinetic energy on Cu, have a Grüneisen parameter of 2.82, and add 7.7 × 10⁻⁶/K to the mean coefficient. For the middle third (154 cm⁻¹, 51% on Cu) those are 2.14 and 5.7, and for the highest (207 cm⁻¹, 58% on Zn) 2.25 and 5.8. In the coarser set of wavevectors the parameters differ from these by up to 0.11, and the frequencies by up to 1%. No mode at these wavevectors has a negative Grüneisen parameter.", "Zero-point motion changes the static crystal's volume by +0.60%, and warming to 300 K by a further +1.29%, which makes 12.53 Å³ per atom. That takes the bulk modulus from the static crystal's 137.1 GPa to 126.3. The heat capacity at 300 K is 24.0 J/(K·mol of atoms) at constant volume, and 25.0 at constant pressure. Of each, 0.2 is the electrons'.", "The calculated modes' frequencies follow, in cm⁻¹ at the volume of 0 K, with each one's Grüneisen parameter under an even pressure in brackets. At q = (1/8, 1/8, 1/8), which stands for 12.5% of the zone: 2 × 46 (2.14), 124 (2.12), 182 (2.12), 2 × 208 (2.20). At q = (3/8, 1/8, 1/8), which stands for 37.5% of the zone: 84 (2.10), 118 (2.23), 133 (2.12), 176 (2.20), 183 (2.22), 211 (2.19). At q = (3/8, 3/8, 1/8), which stands for 37.5% of the zone: 39 (4.76), 80 (2.50), 142 (2.04), 166 (2.13), 217 (2.25), 224 (2.27). At q = (3/8, 3/8, 3/8), which stands for 12.5% of the zone: 93 (2.63), 2 × 117 (2.81), 2 × 186 (2.33), 206 (2.30). Here q is in the reciprocal axes of the conventional cell.", "In DFT the crystal is stable at the wavevectors that give these numbers, near the volume that zero-point motion gives it. The electrons are smeared by 0.25 eV, which can hide an instability that comes from states near the Fermi level. The crystal is stable throughout the zone in the learned potential PET-MAD, on a structure that the potential relaxed and DFT didn't. If it has a very soft mode after all, DFT's wavevectors miss what that adds. Left out are defects, melting and other changes of phase, and any anharmonicity beyond the modes' shift with strain. In our test the first-order coefficient in plain PBEsol was 12% too low for Ti, and 14% for Cu."], "on_the_method": {"caveats": ["The crystal is stable throughout the zone in the learned potential PET-MAD, on a structure that the potential relaxed and DFT didn't. If it has a very soft mode after all, DFT's wavevectors miss what that adds. Left out are defects, melting and other changes of phase, and any anharmonicity beyond the modes' shift with strain. In our test the first-order coefficient in plain PBEsol was 12% too low for Ti, and 14% for Cu."]}}, "run_times": {"this_calculation": ["PBEsol single point, 35 runs: from 1 s (2 atoms, 500 k-points) to 1.8 min (16 atoms, 160 k-points) on 4 vCPUs, summing to 18 min.", "PBEsol relaxation, 2 runs (2 atoms, 4 steps): 3 s (3,456 k-points) and 7 s (8,788 k-points) on 4 vCPUs (AMD EPYC).", "The learned potential PET-OMAD, relaxation, and quasi-harmonic phonons in supercells (2-atom unit cell): 27 s on 4 vCPUs (Intel Xeon).", "The learned potential PET-MAD, relaxation, and quasi-harmonic phonons in supercells (2-atom unit cell): 39 s on 4 vCPUs (Intel Xeon).", "The learned potential PET-OMat, relaxation, and quasi-harmonic phonons in supercells (2-atom unit cell): 26 s on 4 vCPUs (Intel Xeon).", "The learned potential PET-MAD, search for soft phonons and shears in small supercells, with nothing relaxed (2-atom unit cell, 13 irreducible q-points): 25 s on 4 vCPUs (Intel Xeon).", "The learned potential PET-OMat, search for soft phonons and shears in small supercells, with nothing relaxed (2-atom unit cell, 13 irreducible q-points): 23 s on 4 vCPUs (Intel Xeon).", "Together these used 84 vCPU-minutes."]}}